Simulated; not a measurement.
{"formula": "Ca2BiSbO6", "space_group": "R3", "property": "dielectric response", "method": {"name": "r²SCAN perturbation theory, at 0 K", "program": "dft", "known_error": "In our tests of r²SCAN on salts of Pb or Bi, without spin–orbit coupling, the static permittivity was typically 17% from the measured one and up to 68% (12 crystals), and no electronic permittivity under 10 was compared with a measurement."}, "notes": ["r²SCAN can greatly overstate the polar distortion of a salt of Pb or Bi, and the frequencies and the static permittivity may then be well off.", "The indices and the reflectance, at normal incidence, hold well below the gap and above the vibrations, and the polarisability is by Clausius and Mossotti's relation. A single permittivity is a mean over directions, and the single index and the reflectance follow from the mean electronic permittivity. The principal indices are listed lowest first, and the birefringence is their spread.", "Tensors have x along a and y in the plane of a and b, and a Born tensor is that of the atom at its site's listed position, with a row for each direction of the field. An element's sites are numbered in the structure's order.", "The listed frequencies are harmonic, at Γ and transverse, with each degenerate set given once. Stability away from Γ wasn't calculated.", "The static permittivity is for a cell that keeps its shape, so it leaves out any part from a piezoelectric strain.", "The remaining notes are on the crystal's structure and ground state.", "With spin–orbit coupling a gap in r²SCAN is usually too narrow, so it needn't be nearer the real one than the gap without."], "caution": "Some of these results are doubtful; see the notes after them.", "structure": {"cell": {"a": 5.733, "c": 14.983}, "sites": [["Ca", "3a", 0, 0, 0], ["Ca", "3a", 0, 0, 0.4904], ["Bi", "3a", 0, 0, 0.2196], ["Sb", "3a", 0, 0, 0.7064], ["O", "9b", 0.0155, 0.3912, 0.4386], ["O", "9b", 0.0721, 0.6899, 0.2853]], "relaxed_in": "r²SCAN", "starting_structure": "a calculated one from the Alexandria database"}, "values": {"static_permittivity": 18.0, "electronic_permittivity": 4.46, "ionic_permittivity": 13.5, "refractive_index": 2.11, "principal_refractive_indices": [2.106, 2.116, 2.116], "birefringence": 0.01, "reflectance_below_the_gap": 0.128, "electronic_polarisability_Å3_per_formula_unit": 18.2, "static_permittivity_tensor": [[16.6, 0, 0], [0, 16.6, 0], [0, 0, 20.8]], "electronic_permittivity_tensor": [[4.48, 0, 0], [0, 4.48, 0], [0, 0, 4.44]], "born_charges_e": [{"site": "Ca1", "mean": 2.39, "tensor": [[2.45, -0.18, 0], [0.18, 2.45, 0], [0, 0, 2.28]]}, {"site": "Ca2", "mean": 2.41, "tensor": [[2.5, 0.1, 0], [-0.1, 2.5, 0], [0, 0, 2.23]]}, {"site": "Bi", "mean": 4.47, "tensor": [[4.57, -0.43, 0], [0.43, 4.57, 0], [0, 0, 4.26]]}, {"site": "Sb", "mean": 5.39, "tensor": [[5.3, 1.1, 0], [-1.1, 5.3, 0], [0, 0, 5.57]]}, {"site": "O1", "mean": -2.4, "tensor": [[-2.56, -0.51, 0.59], [-0.33, -2.21, 0.67], [0.73, 0.69, -2.41]]}, {"site": "O2", "mean": -2.49, "tensor": [[-2.87, 0.52, -0.89], [0.74, -2.22, 0.69], [-0.84, 0.78, -2.37]]}], "infrared_active_frequencies_cm-1": [121, 138, 192, 201, 215, 228, 251, 291, 294, 320, 338, 347, 424, 433, 473, 525, 553, 660], "permittivity_that_each_adds": [2.22, 2.66, 0.23, 0.34, 1.28, 0.12, 0.78, 0.32, 0.07, 0.0, 0.87, 2.89, 0.46, 0.14, 0.37, 0.41, 0.37, 0.0], "other_optical_frequencies_cm-1": [], "highest_polar_longitudinal_frequency_cm-1": 662}, "ground_state": {"method": "r²SCAN", "program": "dft", "energy_above_hull_meV_per_atom": 43, "magnetic_order": "none"}, "notes_on_the_results": {"notes": ["The k-mesh may be coarse for the vibrations. It wasn't refined further, since a small error in their forces would change the static permittivity by under 4%.", "Of the 13.5 that the ions add to the mean permittivity, 2.89 comes from the vibration at 347 cm⁻¹ (kinetic energy 76% O and 17% Sb), 2.66 from that at 138 cm⁻¹ (53% Bi, 20% O and 17% Sb) and 2.22 from that at 121 cm⁻¹ (48% Bi, 21% O, 17% Sb and 14% Ca). The polar vibrations' mean frequency, weighted by what each adds and taken over inverse squares, is 185 cm⁻¹.", "The lowest optical vibration's kinetic energy is 48% Bi, 21% O, 17% Sb and 14% Ca, and the highest one's 100% O.", "The remaining notes are on the crystal's structure and ground state.", "Without spin–orbit coupling, a wide gap in r²SCAN of an oxide of Bi is typically within about 10% of the measured edge of absorption."]}, "run_times": {"this_property": ["r²SCAN DFPT Γ-point phonons, permittivity and Born charges with their ground state (10 atoms, 4×4×4 k-mesh, further k-points of its own for the field's response): 33 s on 16 vCPUs (Intel Xeon)."]}}